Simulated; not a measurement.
{"formula": "Al2O3", "space_group": "R-3c", "property": "sound speeds, the Debye temperature, and rough estimates of the thermal conductivity", "method": {"name": "Christoffel's equation for sound, starting from the crystal as relaxed in LDA", "program": "dft", "run_in": "LDA", "by_quantity": ["Debye temperature, longitudinal speed of sound, transverse speed of sound: LDA, from the elastic constants"], "in_general": "The elastic constants, from strained cells in the ground state's own method, give the speeds and the Debye temperature. Cahill's model gives the conductivity of a glass, and Slack's formula a rough one for the crystal, with no scattering calculated and the anharmonicity guessed from Poisson's ratio. In our test on 51 measured crystals, with r²SCAN's elastic constants, Slack's was typically off by a factor of 2.6, either way. The ground state's own program gives the stresses. Our own scripts fit the elastic constants to them, and apply the published formulas."}, "structure": {"cell": {"a": 4.729, "c": 12.892}, "sites": [["Al", "12c", 0, 0, 0.148], ["O", "18e", 0.3059, 0, 0.25]], "relaxed_in": "LDA", "starting_structure": "a measured one from the Crystallography Open Database"}, "values": {"longitudinal_sound_speed_of_a_polycrystal_in_km/s": 10.8, "shear_sound_speed_of_a_polycrystal_in_km/s": 6.33, "Debye_mean_of_the_sound_speeds_in_km/s": 7.01, "highest_sound_speed_in_any_direction_in_km/s": 11.13, "lowest_sound_speed_in_any_direction_in_km/s": 5.84, "acoustic_impedance_of_a_polycrystal_in_MRayl": 44.0, "Debye_temperature_from_the_elastic_constants_in_K": 1029, "least_lattice_thermal_conductivity_at_300_K_by_Cahill's_model_in_W/(m_K)": 1.81, "lattice_thermal_conductivity_at_300_K_by_Slack's_formula_in_W/(m_K)": 49.8}, "notes_on_the_results": {"notes": ["Sound, from the elastic constants by the DFT code's LDA: in a polycrystal 10.80 km/s lengthwise and 6.33 in shear, from a bulk modulus of 258 GPa, a shear modulus of 163 GPa and a density of 4.07 g/cm³. Its acoustic impedance is 44.0 MRayl.", "The three waves' speeds in km/s are 11.02, 6.61 and 5.84 along a; 11.00, 6.11 and 6.11 along c. Over all directions they range from 5.84 to 11.13.", "Debye temperature: 1029 K, from a mean speed of 7.01 km/s, which is over the single crystal's directions and weights the slowest waves most.", "Cahill's model gives 1.81 W/(m K) at 300 K for the conductivity that its lattice would have as a glass, which is roughly the least that it could have.", "Slack's formula gives 50 W/(m K) at 300 K, for 10 atoms in the primitive cell and a Grüneisen parameter of 1.45, which is only guessed from Poisson's ratio, 0.24. No scattering of phonons was calculated."]}, "run_times": {"this_calculation": ["LDA relaxation in a fixed cell for the elastic constants, 4 runs (10 atoms, 6×6×6 k-mesh, 5 steps): 29 to 38 s each on 4 vCPUs (Intel Xeon), summing to 2.1 min."]}}